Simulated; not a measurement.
{"subject": "Segregation of P in place of Co to the coincidence interface of Si-terminated CoSi2(111) with Ti(0001)", "series": ["Guests in place of Co at the coincidence interface of Si-terminated CoSi2(111) with Ti(0001), in which the guest changes", "P in place of Co at the interfaces of CoSi2 (fluorite), in which the other material or the faces that meet changes"], "method": "Plane-wave PAW r²SCAN, at a cutoff of 510 eV, with no spin–orbit coupling, zero-point energy or entropy. The periodic cell has 153 sites and one guest for every 0.86 nm² of the interface, 9.9 Å from its images. Its size is fixed, and its second interface, whose atoms are held, is 15.2 Å away across the CoSi2. The learned potential PET-MAD proposed forms at the interface from 30 starts. r²SCAN relaxed 4 of those forms, mostly the likeliest to be lowest. The perfect crystal, in a cell of 96 sites, was searched likewise. Throughout, the perfect crystal included, the guest replaces one Co atom. It may prefer another sort of site, which isn't compared here. A guest beside a vacancy wasn't tried, and a large one may lie lower there. Nor was it tried on the sites of the Ti or inside that, where it may lie lower. Relaxations ran to 0.015 eV/Å, looser than the program's default, on 4 k-points with a Gaussian smearing of 0.25 eV. Each energy is a single point on 30 k-points, at a smearing of 0.15 eV, with a search for lower electronic states, extrapolated to no smearing. In those the program solves a few k-points and interpolates to the rest, which isn't its default, and the search's trials take a coarser mesh. The other cells' meshes are about as dense. The other methods are such single points on r²SCAN's lowest structures, scaled to their own volume of CoSi2: PBEsol (390 eV, lengths × 0.9993) and RPBE (390 eV, lengths × 1.0144). Neighbours are an element's atoms up to 1.25 times as far as its nearest. A Bader charge is left out where the program warned that the basins are ill-defined. A segregation energy is a form's energy less that of the guest's lowest form in the perfect crystal, so a negative one means that the interface binds it. Whether the guest would dissolve or precipitate isn't tested.", "known_errors": "In our tests on 6 cases at interfaces, twice the area moved the lowest segregation energy by 0.04 eV on average (8% of the mean size, and at most 0.11 eV), and the change in the work of separation by 0.07 eV on average (8% of the mean size, and at most 0.18 eV). Harder searches on other potentials found a form over 0.05 eV lower, in the bulk or at the interface, in none of 20 random cases, and on the faces in 4 of 20. None of those tests had a compound wire or SiO2. ", "lab_check": "Too few measurements could be compared to pass or fail our segregation energies at interfaces. Against the only one, a loosely measured enthalpy at Al's interface with Al₂O₃, r²SCAN bound the guest too weakly, by 57% of the measured size.", "clean_interface": {"method": "r²SCAN", "surface_cells_of_wire_and_partner": [7, 12], "angle_between_their_shortest_lattice_vectors_deg": 10.9, "wire_strain_percent": 0, "partner_principal_strains_percent": [-2.2, -2.2], "wire_thickness_A": 15.2, "partner_thickness_A": 9.3, "wire_atoms_in_a_full_layer": 21, "wire_atoms_added_at_the_interface": 0, "wires_outer_layers": [{"atoms": 21, "spacing_from_the_partners_first_layer_A": 2.54}], "pairs_across_the_interface": {"Co-Ti": {"shortest_A": 2.64, "within_3.43_A": {"pairs_per_nm2": 22.2, "mean_A": 2.83}}, "Si-Ti": {"shortest_A": 2.46, "within_3.25_A": {"pairs_per_nm2": 37.4, "mean_A": 2.69}}}, "a_layer_of_the_wire": "It has 3 planes, over which its values are means. The outermost plane is 1.81 Å from the partner's first layer.", "work_of_separation_J_m2": 4.07, "work_of_parting_one_layer_within_the_wire_J_m2": 3.36, "partner": "Every layer of it has distorted, by 0.51 to 0.93 Å.", "doubts": ["Some of these results are doubtful; see the notes after them."], "found_by": "learned potentials' searches over translations and the number of the wire's formula units, with the lowest forms relaxed in r²SCAN. The orientation and termination were chosen, and the interface was kept sharp.", "notes_on_the_results": {"doubts": ["It has an electronic state 0.18 eV a cell below the one in which it was relaxed."]}}, "doubts": ["Some of these results are doubtful; see the notes after them."], "in_the_perfect_crystal": [{"form": "in place of Co", "r²SCAN": {"site_without_the_guest": {"neighbours": "8 Si at a mean 2.30 Å", "Voronoi_volume_A3": 10.6}, "guest_to_neighbours_A": {"Si": [2.45, 2.45, 2.46, 2.46, 2.46, 2.46, 2.46, 2.46]}, "guest_Voronoi_volume_A3": 12.8, "largest_move_of_the_host_A": 0.15, "guest_Bader_charge_e": -1.69}}], "at_the_interface": [{"form": "in place of Co, 1.6 Å from the plane", "such_places_per_nm2": 3.5, "r²SCAN": {"site_without_the_guest": {"neighbours": "7 Si at a mean 2.31 Å and 3 Ti at a mean 2.87 Å", "Voronoi_volume_A3": 10.9}, "guest_to_neighbours_A": {"Si": [2.39, 2.46, 2.49, 2.58, 2.68, 2.81], "Ti": [2.5, 2.55, 2.65]}, "guest_Voronoi_volume_A3": 13.6, "largest_move_of_the_host_A": 0.93, "guest_Bader_charge_e": -1.39}}, {"form": "in place of Co, 1.5 Å from the plane (the roomiest site)", "such_places_per_nm2": 3.5, "r²SCAN": {"site_without_the_guest": {"neighbours": "7 Si at a mean 2.33 Å and 3 Ti at a mean 2.81 Å", "Voronoi_volume_A3": 11.0}, "guest_to_neighbours_A": {"Si": [2.32, 2.51, 2.51, 2.52, 2.58, 2.72], "Ti": [2.44, 2.63, 2.74]}, "guest_Voronoi_volume_A3": 13.2, "largest_move_of_the_host_A": 0.66, "segregation_energy_eV": 0.05}}, {"form": "in place of Co, 1.7 Å from the plane (the tightest site)", "such_places_per_nm2": 1.17, "r²SCAN": {"site_without_the_guest": {"neighbours": "7 Si at a mean 2.28 Å and 1 Ti at a mean 2.64 Å", "Voronoi_volume_A3": 10.7}, "guest_to_neighbours_A": {"Si": [2.33, 2.33, 2.33, 2.44, 2.44, 2.45, 2.45], "Ti": [2.63]}, "guest_Voronoi_volume_A3": 12.2, "largest_move_of_the_host_A": 0.16, "segregation_energy_eV": 0.32}}], "cohesion": {"method": "The cell is parted between its two materials by 13 Å of vacuum, with a dipole correction, and relaxed. The change in the work of separation is the guest's energy on the faces less that in its lowest form at the interface (Rice and Wang's measure), so a positive one strengthens it and a negative one embrittles it. This is ideal brittle parting, with no plasticity, and it matters only as far as the guest gathers there. r²SCAN relaxed 4 of the potential's forms on the faces. The two materials stay joined at the cell's second interface.", "lab_check": "This sort missed its lab check, of the sign of a guest's effect on adhesion. With the guest in the lowest form that counted on either face, r²SCAN (in some cases r²SCAN+rVV10) had the right sign in 12 of 13 cases where it lowers a measured adhesion, and in 6 of 11 where it raises one (3 of 11 before we found values on oxides' faces unsound, and stopped counting them). With the guest kept on the wire's face those were 9 of 13 and 9 of 11. Most of the measurements are loose, and a bare face can be far more reactive than a real one.", "doubts": ["Some of these results are doubtful; see the notes after them."], "with_the_guest_on_the_face_of_the_wire": {"form": "in place of Co, 0.3 Å beneath the outermost plane of the face of CoSi2", "r²SCAN": {"site_without_the_guest": {"neighbours": "7 Si at a mean 2.29 Å"}, "guest_off_that_site_A": 0.38, "guest_to_neighbours_A": {"Si": [2.39, 2.39, 2.39, 2.53, 2.53, 2.54, 2.77]}, "largest_move_of_the_host_A": 0.23, "guest_Bader_charge_e": -1.35, "change_in_work_function_eV": -0.3, "segregation_energy_eV": -1.51}, "change_in_work_of_separation_eV_per_guest": {"r²SCAN": -1.47, "PBEsol": -1.21, "RPBE": -1.17}, "at_this_coverage": {"r²SCAN": {"J_m2": -0.28, "percent_of_the_clean_work": -6.8}}, "agreement": "The methods agree on the sign. In r²SCAN, PBEsol and RPBE it lowers the work of this parting, which isn't the easiest. They span 0.30 eV, or 20% of the largest."}, "with_the_guest_on_the_face_of_the_other_material": {"form": "1.2 Å beyond the outermost plane of the face of Ti, with one Co site left empty on the other face", "r²SCAN": {"site_without_the_guest": {"neighbours": "7 Si at a mean 2.29 Å"}, "guest_to_neighbours_A": {"Ti": [2.43, 2.51, 2.55, 2.66, 2.89]}, "largest_move_of_the_host_A": 1.24, "change_in_work_function_eV": 0.11, "segregation_energy_eV": -2.21}, "change_in_work_of_separation_eV_per_guest": {"r²SCAN": -2.17, "PBEsol": -1.91, "RPBE": -1.9}, "at_this_coverage": {"r²SCAN": {"J_m2": -0.41, "percent_of_the_clean_work": -10.0}}, "agreement": "The methods agree on the sign. In r²SCAN, PBEsol and RPBE it lowers the work of separation of the interface. They span 0.27 eV, or 12% of the largest."}, "notes_on_the_results": {"doubts": ["In r²SCAN, PBEsol and RPBE, on the faces, the cell without the guest is magnetic, and the guest can change its moments.", "The clean CoSi2 parts more easily within itself, so this isn't where the joint would break, and its own atoms may also gain by staying on the other face."]}}, "structure": {"about": "The lowest form at the interface, relaxed in r²SCAN, in Å, from the guest outwards. The interface is normal to z.", "cell": [[9.396, 3.255, 0.0], [-7.517, 6.51, 0.0], [0.0, 0.0, 24.549]], "atoms": "P 0.00 0.00 0.00; Si -1.84 1.20 -0.95; Si 0.11 -2.19 -1.11; Si 1.98 1.09 -1.03; Ti 1.79 0.82 1.55; Ti 0.05 -2.09 1.46; Si -2.23 -1.09 0.72; Ti -0.73 0.20 2.54; Si 0.06 0.00 -2.68; Si -0.05 2.47 1.34; Si 2.52 -1.56 0.95; Co -1.72 -3.15 -0.14; Co 1.76 3.16 -0.07; Co -3.73 0.09 -0.35; Co -1.71 3.36 -0.01; Co 3.80 -0.01 -0.14; Co 1.93 -3.28 -0.31; Co -1.78 1.12 -3.23; Co 1.93 1.07 -3.24; Co 0.07 -2.13 -3.31; Ti 1.96 -1.34 3.36; Ti -2.26 2.28 2.65; Si -3.68 2.25 0.48; Si -3.71 -2.13 -1.06; Si -1.81 -3.22 -2.50; Si 3.82 2.26 0.43; Si -1.77 3.30 -2.43; Si 0.21 -4.44 0.48; Si 1.91 3.25 -2.47; Si -3.69 0.02 -2.60; Si 0.07 4.43 -1.00; Ti -3.88 0.08 2.37; Si 3.88 -2.18 -1.03; Si 3.84 -0.02 -2.50; Ti -2.64 -2.51 2.79; Si -1.83 -1.06 -4.08; Si 1.97 -3.26 -2.58; Si 0.08 2.22 -4.05; Si 1.99 -1.10 -4.07; Ti 4.22 0.75 2.47; Ti 0.06 2.83 4.10; Ti 2.11 -3.83 2.41; Ti -0.76 -2.00 4.52; Ti 0.51 0.13 5.09; Ti -2.23 0.35 4.79; Co -3.69 -2.17 -3.29; Ti 2.48 1.79 4.49; Co 0.07 4.38 -3.26; Co 3.86 -2.18 -3.28; Ti 4.65 -1.87 2.41; Si -5.64 1.07 -1.06; Si 5.77 -0.82 0.45; Si -3.69 2.16 -4.05; Si 0.06 -4.32 -4.06; Si -1.80 1.09 -5.56; Si 3.81 2.15 -4.06; Si 1.96 1.08 -5.57; Si 0.08 -2.16 -5.61; Ti 3.79 -0.41 5.07; Ti -0.24 -4.59 4.40; Ti 1.79 -2.35 5.66; Ti -4.26 -1.36 4.77; Co -5.61 1.07 -3.31; Co 0.09 2.17 -6.32; Co -1.81 -1.07 -6.35; Co 1.97 -1.09 -6.35; Ti -4.94 1.35 4.70; Si -3.68 -2.17 -5.60; Si 0.08 4.35 -5.57; Si 0.09 0.01 -7.09; Si 5.72 -1.08 -4.06; Si 3.85 -2.18 -5.59; Ti 4.24 -3.07 4.84; Ti -6.75 0.21 2.47; Ti -1.71 2.21 6.69; Ti -0.86 -0.62 7.34; Ti 0.90 1.52 7.24; Co -3.68 2.15 -6.34; Ti -2.66 -2.67 6.66; Co 0.07 -4.33 -6.34; Co 3.83 2.16 -6.35; Ti 0.11 -3.48 7.13; Ti 6.34 -1.30 4.62; Si -5.57 1.08 -5.60; Ti -3.75 -0.01 7.07; Si -1.79 3.25 -7.10; Si -1.80 -3.25 -7.11; Ti 0.15 4.21 6.85; Si -3.69 -0.01 -7.14; Si 1.96 -3.26 -7.10; Si 1.96 3.26 -7.10; Ti 7.63 -1.67 1.98; Si 3.85 -0.01 -7.10; Ti 3.89 1.03 7.42; Ti 1.95 -1.09 8.19; Co 5.72 -1.09 -6.34; Ti 4.83 -1.60 7.21; Si 0.09 2.17 -8.62; Si -1.80 -1.09 -8.65; Si 1.97 -1.10 -8.64; Ti -4.55 2.59 7.37; Ti -6.52 0.36 6.66; Co 0.08 0.01 -9.38; Ti -0.61 2.86 9.16; Si -3.67 2.15 -8.64; Si 0.07 -4.36 -8.63; Ti -2.43 0.89 9.32; Si 3.85 2.16 -8.64; Ti -0.66 -2.42 9.51; Ti 2.15 1.82 9.51; Ti -3.49 -1.56 9.32; Co -1.79 3.24 -9.40; Co -1.80 -3.27 -9.40; Ti 0.17 0.01 10.12; Co 1.95 -3.29 -9.39; Co 1.96 3.24 -9.40; Co 3.87 -0.02 -9.39; Co -3.67 -0.02 -9.47; Si 0.07 -2.17 -10.15; Si 1.99 1.07 -10.15; Si -1.78 1.08 -10.19; Si 5.73 -1.11 -8.63; Ti -5.08 0.59 9.32; Ti 1.90 -3.23 10.12; Ti 3.84 -0.11 10.12; Ti 4.42 -2.73 9.51; Si -3.67 -2.20 -10.20; Si 0.09 4.32 -10.20; Si 3.84 -2.21 -10.15; Ti 6.70 -0.86 9.16; Si -1.86 -1.06 11.39; Si 0.11 0.03 -11.62; Si 0.25 2.18 11.45; Si -5.56 1.07 -10.20; Si 1.97 -1.11 11.49; Ti -7.69 1.18 9.16; Si -3.67 2.06 11.39; Co -1.72 1.12 11.98; Si -0.01 -4.25 11.45; Si -1.80 3.22 -11.65; Si 1.91 -3.29 -11.62; Si -1.79 -3.27 -11.65; Si 3.93 2.18 11.39; Si 1.98 3.22 -11.65; Si 3.89 -0.07 -11.62; Co 0.07 -2.09 12.09; Si -3.67 -0.03 -11.72; Co 2.07 1.03 12.09; Co -3.65 -2.29 11.98; Co 0.09 4.31 12.00; Si 5.68 -1.26 11.45; Co 3.78 -2.27 12.09; Co -5.63 1.09 11.98"}, "notes_on_the_results": {"doubts": ["A form that counts at the interface moves three or more of the host's atoms by over 0.6 Å in this narrow cell, so its energy may depend on the coverage. ", "In r²SCAN, at the interface, the cell without the guest is magnetic, which may be an artefact."]}, "run_times": ["relaxations with the learned potential PET-MAD, which propose the guest's sites, 3 runs (96 to 153 atoms): 59 to 289 s each on 16 vCPUs (AMD EPYC).", "r²SCAN relaxation, 10 runs (96 to 153 atoms): 70 to 1,979 s each on 8 vCPUs (AMD EPYC, Intel Xeon).", "r²SCAN single point, with a search for lower electronic states, in the DFT code, 2 runs (96 atoms): 358 to 477 s each on 8 vCPUs (AMD EPYC).", "PBEsol stresses of the perfect crystal, for its lattice, in the DFT code (3 atoms): 6 s on 16 vCPUs (AMD EPYC).", "PBEsol single point, with a search for lower electronic states, in the DFT code, 2 runs (96 atoms): 156 to 176 s each on 8 vCPUs (AMD EPYC).", "RPBE stresses of the perfect crystal, for its lattice, in the DFT code (3 atoms): 6 s on 16 vCPUs (AMD EPYC).", "RPBE single point, with a search for lower electronic states, in the DFT code, 2 runs (96 atoms): 163 to 171 s each on 8 vCPUs (AMD EPYC).", "r²SCAN single point, with a search for lower electronic states, in the DFT code (153 atoms): 7,226 s on 16 vCPUs (AMD EPYC).", "r²SCAN single point, with a search for lower electronic states, in the DFT code, 5 runs (153 atoms): 64 to 379 s each on one H100.", "PBEsol single point, with a search for lower electronic states, in the DFT code, 3 runs (153 atoms): 34 to 38 s each on one H100.", "PBEsol single point, with a search for lower electronic states, in the DFT code, 2 runs (153 atoms): 17 to 31 s each on one H200.", "RPBE single point, with a search for lower electronic states, in the DFT code, 3 runs (153 atoms): 37 to 39 s each on one H100.", "RPBE single point, with a search for lower electronic states, in the DFT code, 2 runs (153 atoms): 24 to 29 s each on one H200.", "r²SCAN relaxation (153 atoms): 25 s on one H200.", "r²SCAN relaxation, 5 runs (153 atoms): 35 to 118 s each on one H100.", "r²SCAN single point, with a search for lower electronic states, in the DFT code (153 atoms): 63 s on one H200."]}